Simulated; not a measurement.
{"formula": "Ba3Pb2(BO3)3Cl", "space_group": "C222_1", "property": "second-order optical susceptibility", "method": {"name": "r²SCAN perturbation theory to third order, for the electrons at low frequency with the ions held", "program": "The DFT code, with our own scripts for the figures over directions", "known_error": "In our tests on 17 crystals with gaps over 1.5 eV in r²SCAN, a main entry was typically 15% from the one measured with infrared light and at worst 3 times it, in NaNO₂, and small entries were far rougher."}, "notes": ["The response has local fields but no excitons, and keeps r²SCAN's own gap, which is about 3.9 eV on its k-mesh, though a mesh can miss the band edges.", "d is half of χ⁽²⁾, in Voigt's notation with x, y and z along a, b and c. Symmetry, and Kleinman's at low frequency, gives the entries that aren't listed, and all change sign in the inverted crystal.", "A powder's d is Kurtz and Perry's root mean square over orientations, which ignores phase matching. The largest d is a size, without its sign.", "Miller's ratio is the powder's d over the cube of the mean linear susceptibility.", "The tests that give the known error had no compound of Pb.", "The values leave out spin–orbit coupling.", "The remaining notes are on the crystal's structure and ground state.", "The gap in r²SCAN is typically 20 to 30% too narrow, by our tests.", "With spin–orbit coupling a gap in r²SCAN is usually too narrow, so it needn't be nearer the real one than the gap without."], "values": {"powder_d_pm_per_V": 0.81, "largest_d_with_pump_and_harmonic_polarised_alike_pm_per_V": 1.1, "light_polarised_for_that_d": "at θ = 55° from z and φ = 45° from x", "d_pm_per_V": {"d14": 0.95}, "refractive_indices_for_light_polarised": {"along a": 1.897, "along b": 1.891, "along c": 1.876}, "miller_ratio_pm_per_V": 0.048}, "structure": {"cell": {"a": 10.508, "b": 14.358, "c": 7.968}, "sites": [["Ba", "4a", 0.2347, 0, 0], ["Ba", "4b", 0, 0.3484, 0.25], ["Ba", "4b", 0, 0.6437, 0.25], ["Pb", "8c", 0.1468, 0.1206, 0.4227], ["B", "4a", 0.6241, 0, 0], ["B", "8c", 0.2093, 0.2166, 0.0429], ["O", "4a", 0.493, 0, 0], ["O", "8c", 0.1331, 0.1623, 0.1448], ["O", "8c", 0.163, 0.3016, 0.9888], ["O", "8c", 0.1714, 0.3129, 0.4953], ["O", "8c", 0.1883, 0.4917, 0.8482], ["Cl", "4b", 0, 0.9421, 0.25]], "relaxed_in": "r²SCAN", "starting_structure": "a measured one from the Crystallography Open Database"}, "ground_state": {"method": "r²SCAN", "program": "dft", "energy_above_hull_meV_per_atom": 0, "magnetic_order": "none"}, "run_times": {"this_property": ["r²SCAN DFPT Raman tensors and χ⁽²⁾ with their ground state (36 atoms, 2×2×2 k-mesh, 3×3×3 k-mesh for the density and further k-points of its own for the field's response): 7.0 min on 16 vCPUs (Intel Xeon)."]}}